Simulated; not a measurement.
{"step": "Mo((CH3)3CN)* → Mo* + (CH3)3CN*", "face": "tetragonal MoSi₂(112)", "about": "Part of a network of reactions for the thermal atomic layer deposition of MoSi2 on itself. The slab was cut from the crystal at rev-vdW-DF2's lattice (a = 3.215, c = 7.867 Å), and is 8.3 Å thick, with its lowest 57% of atoms held and Si outermost. In rev-vdW-DF2 it had the lowest surface energy of 19 endings of 9 low-index faces that aren't polar, each in its smallest cell, at chemical potentials midway between those of the film's equilibria with its two neighbouring solids. In rev-vdW-DF2's tests of this slab with Cl, CO and an adatom, a finer k-mesh than the energies' moved an energy of adsorption by up to 0.02 eV (1.8%), a wider cell (where the site was the same) by 0.03 eV (2.3%), and more held layers by 0.09 eV (7.4%), where the percentages are of those energies' mean size. Its outer atoms shift off their symmetric places, in patterns that lie within 0.02 eV a cell of one another. The film is taken to be this form of the crystal, though it may grow in another, or be amorphous.", "method": "Plane-wave PAW DFT in our DFT code. rev-vdW-DF2 made the structures and vibrations, from starts that learned potentials proposed, and r²SCAN+rVV10, optB88-vdW and RPBE are single points on those structures. optB88-vdW is close kin to rev-vdW-DF2, so their agreement shows little, and RPBE has no dispersion, so it binds large fragments too weakly. A star marks what is adsorbed. Each fragment is alone in its cell on a clean face, where a film that grows is crowded and rough. Energies are electronic, with no zero-point energy unless they say so. The slab is Mo24Si60, with its lowest 48 atoms held, in a cell of 1.24 nm² by 27.5 Å, with a dipole correction. Its k-mesh is 2×2 shifted for structures and 3×3 for energies, which are extrapolated from a Gaussian smearing of 0.2 eV. Each energy had a search for lower electronic states. rev-vdW-DF2's also tested for a magnet, and the other methods have spin only where it found one. Wavenumbers are with the slab held still, so by the reduced mass the stretch of a bond to one of its atoms is too low, by up to about half where that atom is much the lighter. Reactants and products are each at their lowest found, and apart, from runs that aren't among those timed here. Atoms count as bonded within 1.22 times the sum of their covalent radii plus 0.1 Å, and hollows of different stacking aren't told apart.", "search": "The learned potential PET-MAD began 18 scans and 40 guesses with the bonds half made, and refined the lowest, which it also tried at 24 other places. Another learned potential climbed from 32 copies of the lowest tops. DFT tried 3 of the lowest paths, and a lower one may exist. Moves between sites and conformers are taken to be faster than the step. One calculator jumped between all these structures, which is the likely cause of any warning on its trajectory's energy.", "known_errors": ["Against 15 barriers of small molecules on Ru, Rh, Ir and NiAl, derived from measurements (three are those of functionals that match molecular beams, one of them RPBE), the mean absolute error was 0.41 eV (46% of the mean size) in rev-vdW-DF2, 0.50 (55%) in r²SCAN+rVV10, 0.35 (39%) in optB88-vdW and 0.16 (18%) in RPBE. On average rev-vdW-DF2 put the 7 from the gas 0.56 eV (77%) too low, the 5 splittings on the surface 0.29 eV (31%) too low and the 3 recombinations 0.28 eV (22%) too high. In rev-vdW-DF2, 29 differences between them of over 0.2 eV (0.87 on average) were 58% off, and 86% had the right sign. So rev-vdW-DF2 missed our pass mark (0.2 eV and 25%, with differences under 50% off and 85% right in sign). RPBE met it. Trends between faces are barely tested. No measured case had a halogen, a precursor or a large ligand, or was on Mo or a silicide.", "In all 26 whole reactions that were checked against tabulated enthalpies (of metal halides, carbonyls and RuO₄), all four methods put the way from the gaseous precursor to the film too far uphill, by a mean 1.6 to 1.9 eV a molecule (47% to 57% of the mean size). Their spread doesn't show this error, and how it's shared among the steps is unknown.", "A random 162 steps were searched again on PET-MAD alone, about three times as hard and from another seed. In rev-vdW-DF2 its top was over 0.1 eV lower (about 14% of a typical barrier) in 24, and that much higher in 11. Only 10 of the lower ones were converged saddles that lead to the products, and those were at most 0.5 eV lower.", "As a test of the program alone, VASP made r²SCAN+rVV10 single points on the same structures for 1099 steps of smaller fragments without spin. Its barriers differed from our DFT code's by a mean 0.004 eV (0.6% of their mean size), and by at most 0.03."], "outcome": "The top is a saddle that was converged on DFT's forces, with a negative curvature along its mode. DFT relaxations from its two sides gave the structures before and after it. Those could stop at 0.05 eV/Å, so either may be a shelf and no true minimum.", "top_above_the_reactants_eV": {"rev-vdW-DF2": 1.64, "r²SCAN+rVV10": 1.81, "optB88-vdW": 1.62, "RPBE": 1.94, "range": "0.32 eV, 18% of their mean size (0.19 eV without RPBE)"}, "reaction_energy_eV": {"rev-vdW-DF2": 0.26, "r²SCAN+rVV10": 0.32, "optB88-vdW": 0.25, "RPBE": 0.63, "range": "0.38 eV, 104% of their mean size (0.07 eV without RPBE)", "signs": "agree"}, "rates": {"about": "By transition-state theory, at kT/h over the highest in free energy of the top and the two sides, with no tunnelling, diffusion or count of equivalent paths. Where two fragments meet, a constant is per site, and is to be multiplied by both coverages. The adsorbate's atoms vibrate harmonically on a rigid slab, with imaginary modes and those under 50 cm⁻¹ raised to that, which understates the entropy of what is loosely bound.", "°C": [200, 300, 400], "forward": {"rev-vdW-DF2_zero_point_change_to_the_top_eV": -0.05, "rev-vdW-DF2_prefactor_over_the_top_at_300_°C_per_s": "2.7e+12", "log10_rate_constant_per_s": {"rev-vdW-DF2": [-4.6, -1.6, 0.5], "r²SCAN+rVV10": [-6.4, -3.1, -0.8], "optB88-vdW": [-4.4, -1.4, 0.7], "RPBE": [-7.7, -4.2, -1.7], "range": [3.3, 2.8, 2.4], "range_without_RPBE": [2.0, 1.7, 1.5]}}, "backward": {"rev-vdW-DF2_zero_point_change_to_the_top_eV": -0.05, "rev-vdW-DF2_prefactor_over_the_top_at_300_°C_per_s": "1.4e+13", "log10_rate_constant_per_s": {"rev-vdW-DF2": [-1.0, 1.5, 3.3], "r²SCAN+rVV10": [-2.2, 0.5, 2.4], "optB88-vdW": [-0.9, 1.6, 3.3], "RPBE": [-0.2, 2.1, 3.8], "range": [2.0, 1.6, 1.4], "range_without_RPBE": [1.3, 1.1, 0.9]}}}, "in_rev-vdW-DF2": {"apart": {"Mo((CH3)3CN)*": "Mo to 2 Mo and 5 Si; N to 1 Si", "Mo*": "Mo to 2 Mo and 5 Si", "(CH3)3CN*": "N to 1 Mo and 2 Si"}, "along_the_path": {"before": {"eV_against_the_top_on_the_structures_mesh": -0.25, "parting_Mo1–N15_Å": 2.26, "bonded": "Mo to 2 Mo and 5 Si; N to 1 Mo and 1 Si"}, "top": {"eV_against_the_top_on_the_structures_mesh": 0.0, "parting_Mo1–N15_Å": 2.98, "bonded": "Mo to 2 Mo and 5 Si; N to 1 Mo and 1 Si"}, "after": {"eV_against_the_top_on_the_structures_mesh": -1.52, "parting_Mo1–N15_Å": 4.06, "bonded": "Mo to 2 Mo and 5 Si; N to 1 Mo and 2 Si"}}, "at_the_top": {"bonds_to_the_slab_Å": {"Mo1–Si(s)": [2.47, 2.48, 2.49, 2.51, 2.57], "Mo1–Mo(s)": [3.04, 3.25], "N15–Si(s)": [1.74], "N15–Mo(s)": [2.32]}, "own_bonds_Å": {"C2–C6": 1.54, "C6–C7": 1.54, "C6–C11": 1.53, "C6–N15": 1.48}, "bader_charge_e": -0.97, "bader_charges_e": {"Mo1": 0.18, "C2": 0.0, "C6": 0.38, "C7": 0.02, "C11": 0.01, "N15": -1.48}, "work_function_eV": {"clean": 4.58, "with_it": 4.03}, "d_band_centre_of_the_bonded_atoms_when_clean_eV": -0.28, "largest_move_of_a_slab_atom_Å": 0.4, "wavenumbers_cm-1": "136i 44 76 82 158 161 176 201 228 260 289 319 344 357 436 478 549 772 875 894 915 967 992 1008 1144 1178 1196 1308 1335 1359 1407 1413 1419 1433 1440 1446 2767 2921 2926 2950 2990 2994 2996 3000 3005", "structure_Å": "Mo1 0.00 0.00 0.70; C2 -0.12 1.87 3.24; H3 0.97 1.69 3.18; H4 -0.41 1.92 4.30; H5 -0.68 1.01 2.80; C6 -0.50 3.15 2.46; C7 0.21 4.35 3.09; H8 -0.03 5.27 2.53; H9 1.30 4.21 3.08; H10 -0.11 4.49 4.14; C11 -2.01 3.36 2.53; H12 -2.56 2.54 2.04; H13 -2.34 3.40 3.59; H14 -2.31 4.30 2.04; N15 -0.01 2.96 1.08; Si(s) 0.05 -0.05 -1.78; Mo(s) 2.52 -0.88 -1.15; Mo(s) -0.72 2.38 -1.05; Si(s) -1.56 -1.67 -0.48; Si(s) 1.74 1.40 -0.41; Si(s) 0.79 -2.30 0.09; Si(s) -2.31 0.67 0.12; Si(s) 1.27 3.69 0.15"}}, "run_times": ["a search for a fragment's poses with the learned potential PET-MAD (99 atoms): 856 s on 16 vCPUs (AMD EPYC).", "a search for a step's saddles with the learned potential PET-MAD (99 atoms): 1,881 s on 16 vCPUs (AMD EPYC).", "rev-vdW-DF2 search for a saddle and its ends in our DFT code, with the learned potential PET-MAD choosing the steps, 2 runs (99 atoms): 1,246 to 1,381 s each on 16 vCPUs (AMD EPYC, Intel Xeon).", "rev-vdW-DF2 relaxation of a slab in our DFT code (84 atoms): 23 s on 16 vCPUs (AMD EPYC).", "rev-vdW-DF2 single point on a slab in our DFT code, with a search for lower electronic states, 3 runs (84 to 99 atoms): 18 to 279 s each on 16 vCPUs (AMD EPYC).", "r²SCAN+rVV10 single point on a slab in our DFT code, with a search for lower electronic states, 2 runs (84 to 99 atoms): 121 to 123 s each on 16 vCPUs (AMD EPYC).", "optB88-vdW single point on a slab in our DFT code, with a search for lower electronic states, 2 runs (84 to 99 atoms): 34 to 49 s each on 16 vCPUs (AMD EPYC).", "RPBE single point on a slab in our DFT code, with a search for lower electronic states, 2 runs (84 to 99 atoms): 23 to 48 s each on 16 vCPUs (AMD EPYC).", "searches for saddles and their ends with a learned potential, and not DFT (99 atoms): 30 s on one shared H100.", "rev-vdW-DF2 force constants of an adsorbate by finite differences in our DFT code, 3 runs (99 atoms): 416 to 1,459 s each on 16 vCPUs (AMD EPYC, Intel Xeon)."]}